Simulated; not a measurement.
{"formula": "RbLiReBr6", "space_group": "P-31c", "property": "relaxed structure and formation energy", "method": {"name": "r²SCAN+rVV10", "program": "dft"}, "notes": ["A learned potential took the relaxation's first steps, and DFT finished it. No distortion of lower symmetry was looked for, except any that an order of spins or orbitals brings, so the crystal may be unstable against one.", "The values with spin–orbit coupling rest on a further run, with no atom moved and the spins started along c. All the others leave it out.", "The hull is built from a list of measured and predicted phases of these elements, in the same method. Most of those were relaxed by a learned potential and then loosely by DFT, which in a few left the potential's cell as it was.", "In our tests the cohesive energies of 22 transition metals missed by 0.4 eV per atom on average, and a compound carries its elements' errors in proportion.", "The formation energy is relative to bcc Rb, bcc Li, hcp Re and solid Br₂.", "Our list of phases has no other structure of this formula, so none was compared.", "Its gap is called direct or indirect in the zone of the magnetic cell, which is twice as large as the crystal's primitive cell and folds its bands.", "Without a U, the gap in r²SCAN+rVV10 of a compound with moments on an open d shell can be several times too narrow.", "With spin–orbit coupling a gap in r²SCAN+rVV10 is usually too narrow, so it needn't be nearer the real one than the gap without.", "The magnetic orders were compared without spin–orbit coupling, which is strong on Re, and can change which is lowest.", "r²SCAN+rVV10 can choose the wrong magnetic order, or give one to a crystal that really has none."], "caution": "Some of these results are doubtful; see the notes after them.", "structure": {"cell": {"a": 6.738, "c": 15.101}, "sites": [["Rb", "2b", 0, 0, 0], ["Li", "2c", "1/3", "2/3", 0.25], ["Re", "2d", "2/3", "1/3", 0.25], ["Br", "12i", 0.0192, 0.3725, 0.6533]], "relaxed_in": "r²SCAN+rVV10", "before_relaxation": {"source": "a calculated one from the Alexandria database", "space_group": "P-31c", "cell": {"a": 6.924, "c": 15.367}, "sites": [["Rb", "2b", 0, 0, 0], ["Li", "2c", "1/3", "2/3", 0.25], ["Re", "2d", "2/3", "1/3", 0.25], ["Br", "12i", 0.0232, 0.3801, 0.6544]]}}, "values": {"formation_energy_eV_per_atom": -1.055, "energy_above_hull_meV_per_atom": 68, "cohesive_energy_eV_per_atom": 3.2, "band_gap_eV": 1.87, "gap_is_direct": false, "least_direct_gap_eV": 1.89, "density_g_per_cm3": 4.24, "volume_Å3_per_atom": 32.98, "magnetic_order": "antiferromagnetic", "kind_of_order_is_decided_in_this_method": true, "net_moment_μB_per_formula_unit": 0.0, "formation_energy_with_spin_orbit_eV_per_atom": -1.045, "band_gap_with_spin_orbit_eV": 1.62, "dimensions_of_bonding": 3, "is_polar": false, "nearest_neighbours_Å": {"Re–Br": 2.52, "Li–Br": 2.69, "Rb–Br": 3.37}, "neighbours": {"Rb": "6 Br at 3.37 Å [RbBr₆ octahedron, angles 78 to 102°]", "Li": "6 Br at 2.69 Å [LiBr₆ octahedron, angles 80 to 94°]", "Re": "6 Br at 2.52 Å [ReBr₆ octahedron, angles 87 to 94°]", "Br": "1 Re at 2.52 Å, 1 Li at 2.69 Å and 1 Rb at 3.37 Å"}, "shortest_distances_of_other_pairs_Å": {"Li–Re": 3.89}, "lowest_mixture_of_other_formulas": [{"formula": "Li2ReBr6", "space_group": "P-31m", "share_of_atoms": 0.5, "formation_energy_eV_per_atom": -1.023, "structure_is_from": "our own calculations"}, {"formula": "Rb2ReBr6", "space_group": "Fm-3m", "share_of_atoms": 0.5, "formation_energy_eV_per_atom": -1.222, "structure_is_by_analogy": true}], "energy_above_that_mixture_meV_per_atom": 68}, "notes_on_the_results": {"notes": ["Through its 6 Br, Li shares edges with 3 Re. Through its 6 Br, Re shares edges with 3 Li. That count leaves out Rb.", "Its band edges weren't searched for again with spin–orbit coupling, so its gap with that may be too wide."], "on_the_method": {"known_error": "On compounds with a large volume per atom in our tests, it missed measured formation enthalpies by 0.06 eV per atom and volumes by 1.7% on average. Its competing phases and elements may have used any of our builds. Put on one zero, their energies agreed within 0.13 meV per atom in nine of ten, but about one magnetic run in fifty ended in another state."}}, "run_times": {"relaxation_and_ground_state": ["The learned potential PET-MAD, first guess at the structure, which DFT may not use (18 atoms): 10 s on 4 vCPUs (Intel Xeon).", "r²SCAN+rVV10 single point, 9 runs (spin-polarised): from 6 s (18 atoms, 32 k-points, light settings) to 62 s (36 atoms, 54 k-points) on 16 vCPUs, summing to 3.0 min.", "r²SCAN+rVV10 single point, 4 runs (18 atoms, light settings): from 8 s (12 k-points) to 23 s (18 k-points, spin-polarised) on 4 vCPUs (Intel Xeon), summing to 62 s.", "r²SCAN+rVV10 relaxation (18 atoms, 32 k-points, spin-polarised, 6 steps): 19 s on 16 vCPUs (Intel Xeon).", "r²SCAN+rVV10 single point with band energies, 3 runs (36 atoms, spin-polarised): from 34 s (6 k-points, bands at 9 k-points) to 4.5 min (54 k-points, bands at 63 k-points) on 16 vCPUs (Intel Xeon), summing to 7.4 min.", "r²SCAN+rVV10+SOC single point with band energies (36 atoms, 6 k-points, bands at 9 k-points): 67 s on 16 vCPUs (Intel Xeon).", "Together these used 3.2 vCPU-hours."]}}